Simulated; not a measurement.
{"series": "Conductors on both sides of 1 atomic plane of W(110)", "what_changes": "the conductor, and with it the match of the lattices", "about": "These values are gathered from the members' own records, and the series may have further members that aren't given here. A pair of members is compared in the methods that have both. The methods disagree on it if two put it in opposite orders, each by more than any stated margin, and it's otherwise too close to tell if one is within that margin. Signs are counted likewise. A percentage is null where the mean size is within the margin. Agreement between methods doesn't show that they're right.", "quantities": [{"quantity": "the specific resistance at 300 K, in fΩ m²", "methods_and_checks": ["Landauer transmission at zero bias between perfect leads, by plane-wave DFT, with every method on one structure. The value is 1/G − (1/G₁ + 1/G₂)/2, where G₁ and G₂ are the ballistic conductances of the two leads alone. This method missed its lab check. On sharp joins of 27 pairs of elemental metals, the main method differed from the resistances measured in cold, mostly sputtered multilayers by a factor of 1.8 on average, with 16 too high, and several off by over threefold. A magnet counted by a quarter of the sum of its two spins' resistances. Without the 4 pairs that mix most in those samples the mean factor was 1.6. Where two pairs' measurements differ by over 75%, it ordered them rightly 83% of the time. Through a layer of h-BN it was many orders of magnitude under the one measurement, whose transferred sheet may not have been in clean contact. We found no usable measurement for a conducting liner, a residue or a compound's join."], "members": [{"member": "Cu(111)", "note": "9:7:9 cells of Cu:W:Cu, with their closest rows 7° apart and strains of up to 1.7%.", "r²SCAN": 0.764, "PBEsol": 0.736, "LAK": 0.842}, {"member": "Ir(111)", "note": "15:14:15 cells of Ir:W:Ir, with their closest rows 11° apart and strains of up to 1.8%. The W is partly rebuilt, with its atoms 0.9 Å from its crystal's sites on average, and up to 1.2 Å.", "r²SCAN": 1.02, "PBEsol": 0.939, "LAK": 1.14, "PBEsol+SOC": 1.02}, {"member": "Rh(111)", "note": "6:5:6 cells of Rh:W:Rh, with their closest rows 19° apart and strains of up to 2.6%. The W is partly rebuilt, with its atoms 0.9 Å from its crystal's sites on average, and up to 1.1 Å.", "r²SCAN": 0.984, "PBEsol": 0.925, "LAK": 1.08}], "agreement": {"margin": 0.02, "all methods": {"on_each_member's_sign": {"agree": 3, "disagree": 0}, "on_each_pair's_order": {"agree": 2, "disagree": 0, "too_close_to_tell": 1}}, "PBEsol against r²SCAN": {"on_each_member's_sign": {"agree": 3, "disagree": 0}, "on_each_pair's_order": {"agree": 2, "disagree": 0, "too_close_to_tell": 1}, "mean_difference": -0.056, "mean_absolute_difference_as_percent_of_the_mean_size": 6.1, "mean_absolute_difference_in_changes_between_members_as_percent_of_their_mean_size": 20.7}, "LAK against r²SCAN": {"on_each_member's_sign": {"agree": 3, "disagree": 0}, "on_each_pair's_order": {"agree": 3, "disagree": 0}, "mean_difference": 0.098, "mean_absolute_difference_as_percent_of_the_mean_size": 10.6, "mean_absolute_difference_in_changes_between_members_as_percent_of_their_mean_size": 16.4}}}, {"quantity": "the work of adhesion (the least, where several interfaces were parted), in J/m²", "methods_and_checks": ["Plane-wave DFT, at 0 K, with the other methods as single points. Works of adhesion missed our lab check, on 12 similar pairs, nearly all with Cu. Clean cells at 0 K differed from the measurements, most of which were made hot, by 99% of their size on average (10 too high)."], "members": [{"member": "Cu(111)", "note": "9:7:9 cells of Cu:W:Cu, with their closest rows 7° apart and strains of up to 1.7%.", "r²SCAN": 4.16, "PBEsol": 4.33, "RPBE": 3.4}, {"member": "Ir(111)", "note": "15:14:15 cells of Ir:W:Ir, with their closest rows 11° apart and strains of up to 1.8%. The W is partly rebuilt, with its atoms 0.9 Å from its crystal's sites on average, and up to 1.2 Å.", "r²SCAN": 6.82, "PBEsol": 7.05, "RPBE": 5.93}, {"member": "Rh(111)", "note": "6:5:6 cells of Rh:W:Rh, with their closest rows 19° apart and strains of up to 2.6%. The W is partly rebuilt, with its atoms 0.9 Å from its crystal's sites on average, and up to 1.1 Å.", "r²SCAN": 6.08, "PBEsol": 6.31, "RPBE": 5.23}], "agreement": {"margin": 0.05, "all methods": {"on_each_member's_sign": {"agree": 3, "disagree": 0}, "on_each_pair's_order": {"agree": 3, "disagree": 0}}, "PBEsol against r²SCAN": {"on_each_member's_sign": {"agree": 3, "disagree": 0}, "on_each_pair's_order": {"agree": 3, "disagree": 0}, "mean_difference": 0.21, "mean_absolute_difference_as_percent_of_the_mean_size": 3.7, "mean_absolute_difference_in_changes_between_members_as_percent_of_their_mean_size": 2.3}, "RPBE against r²SCAN": {"on_each_member's_sign": {"agree": 3, "disagree": 0}, "on_each_pair's_order": {"agree": 3, "disagree": 0}, "mean_difference": -0.833, "mean_absolute_difference_as_percent_of_the_mean_size": 14.7, "mean_absolute_difference_in_changes_between_members_as_percent_of_their_mean_size": 4.9}}}]}